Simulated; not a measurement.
{"formula": "CrPt2Sn4", "space_group": "R-3m", "property": "relaxed structure and formation energy", "method": {"name": "r²SCAN", "program": "our DFT code", "known_error": "On magnetic metals in our tests, it missed measured formation enthalpies by 0.08 eV per atom and volumes by 2% on average. Its competing phases and elements may have used any of our builds. Put on one zero, their energies agreed within 0.13 meV per atom in nine of ten, but about one magnetic run in fifty ended in another state."}, "notes": ["A learned potential took the relaxation's first steps, and DFT finished it. No distortion of lower symmetry was looked for, except any that an order of spins or orbitals brings, so the crystal may be unstable against one.", "The values with spin–orbit coupling rest on a further run, with no atom moved and the spins started along c. All the others leave it out. In our tests on six compounds, our DFT code and VASP differed by 0.01 eV per atom on average in the coupling's effect on the formation energy.", "The hull is built from a list of measured and predicted phases of these elements, in the same method. Most of those were relaxed by a learned potential and then loosely by DFT, which in a few left the potential's cell as it was.", "In our tests the cohesive energies of 22 transition metals missed by 0.4 eV per atom on average, and a compound carries its elements' errors in proportion.", "The states at the Fermi level are averaged over about 0.1 eV.", "A label such as Sn1 counts that element's sites, in the structure's order.", "Our list of phases has no other structure of this formula, so none was compared.", "r²SCAN puts the magnetic metals Cr, Fe and Co too low in energy beside many of their compounds, so one that has been made can seem unstable, most of all where that element is among its competing phases. In our tests, the formation energies of CoSb, Co₂P, Zr₂Co, HfCo₂, FeGe, FeSi and Cr₃Si lay about 0.1 to 0.2 eV per atom above measured ones, but those of Pt's alloys with Cr or Fe (CrPt₃, FePt, FePt₃ and Fe₃Pt) lay about as far below. r²SCAN puts grey tin, the reference for Sn, about 0.1 eV per atom too far below white tin, the metal (against the real difference in Mehl et al., arXiv:2010.07168). So a metal's formation energy can be about 0.1 eV too high for each Sn atom, as our fit to measured intermetallics also finds, with a wide scatter. That changes its energy above the hull only where elemental Sn is a competing phase.", "r²SCAN can give a metal moments that are too large, or that the real one lacks, and can choose the wrong order."], "values": {"formation_energy_eV_per_atom": -0.356, "energy_above_hull_meV_per_atom": 20, "cohesive_energy_eV_per_atom": 4.34, "band_gap_eV": 0.0, "states_at_fermi_level_per_eV_per_atom": 0.34, "unenhanced_sommerfeld_coefficient_mJ_per_K2_per_mol_of_atoms": 0.8, "density_g_per_cm3": 10.05, "volume_Å3_per_atom": 21.65, "magnetic_order": "ferromagnetic", "kind_of_order_is_decided_in_this_method": true, "net_moment_μB_per_formula_unit": 3.67, "formation_energy_with_spin_orbit_eV_per_atom": -0.341, "band_gap_with_spin_orbit_eV": 0.0, "states_at_fermi_level_with_spin_orbit_per_eV_per_atom": 0.34, "dimensions_of_bonding": 3, "is_polar": false, "nearest_neighbours_Å": {"Pt–Sn": 2.69, "Cr–Pt": 2.7}, "neighbours": {"Cr": "2 Pt at 2.70 Å and 6 Sn at 2.89 Å", "Pt": "7 Sn (3 at 2.69, 3 at 2.82 and 1 at 2.87 Å) and 1 Cr at 2.70 Å", "Sn1": "4 Pt (3 at 2.69 and 1 at 2.87 Å) and 6 Sn (3 at 3.14 and 3 at 3.37 Å)", "Sn2": "3 Pt at 2.82 Å, 3 Cr at 2.89 Å and 3 Sn at 3.37 Å"}, "lowest_mixture_of_other_formulas": [{"formula": "PtSn2", "space_group": "Fm-3m", "share_of_atoms": 0.857, "formation_energy_eV_per_atom": -0.438, "structure_is_from": "the Materials Project"}, {"formula": "Cr", "share_of_atoms": 0.143}], "energy_above_that_mixture_meV_per_atom": 20}, "structure": {"cell": {"a": 4.348, "c": 27.771}, "sites": [["Cr", "3a", 0, 0, 0], ["Pt", "6c", 0, 0, 0.0974], ["Sn", "6c", 0, 0, 0.2008], ["Sn", "6c", 0, 0, 0.3848]], "relaxed_in": "r²SCAN", "before_relaxation": {"source": "a calculated one from the Alexandria database", "space_group": "R-3m", "cell": {"a": 4.349, "c": 28.019}, "sites": [["Cr", "3a", 0, 0, 0], ["Pt", "6c", 0, 0, 0.0956], ["Sn", "6c", 0, 0, 0.201], ["Sn", "6c", 0, 0, 0.3808]]}}, "notes_on_the_results": {"notes": ["The formation energy is relative to antiferromagnetic bcc Cr, fcc Pt and grey Sn."]}, "run_times": {"relaxation_and_ground_state": ["The learned potential PET-OMat, first guess at the structure, which DFT may not use (7 atoms): 9 s on 4 vCPUs (Intel Xeon).", "Our DFT code, r²SCAN single point, 3 runs (spin-polarised): from 11 s (7 atoms, 64 k-points) to 19 s (14 atoms, 128 k-points, light settings) on 4 vCPUs (Intel Xeon), summing to 45 s.", "Our DFT code, r²SCAN single point, 7 runs (spin-polarised): from 8 s (7 atoms, 722 k-points) to 29 s (28 atoms, 196 k-points) on 16 vCPUs, summing to 95 s.", "Our DFT code, r²SCAN relaxation, 4 runs (spin-polarised): from 9 s (7 atoms, 338 k-points, 5 steps) to 71 s (28 atoms, 100 k-points, 4 steps) on 16 vCPUs, summing to 2.0 min.", "Our DFT code, r²SCAN single point with band energies (7 atoms, 784 k-points, bands at 156 k-points, spin-polarised): 33 s on 16 vCPUs (Intel Xeon).", "Our DFT code, r²SCAN single point with density of states (7 atoms, 196 k-points, 1,568-point k-mesh for the density of states, spin-polarised): 7 s on 16 vCPUs (AMD EPYC).", "Our DFT code, r²SCAN+SOC single point with density of states (7 atoms, 196 k-points, 1,568-point k-mesh for the density of states): 55 s on 16 vCPUs (Intel Xeon).", "Together these used 87 vCPU-minutes."]}}